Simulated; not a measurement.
{"formula": "Y6BiP3Se2", "space_group": "C2/m", "property": "relaxed structure and formation energy", "method": {"name": "r²SCAN", "program": "dft", "known_error": "On compounds other than oxides and halides in our tests, it missed measured formation enthalpies by 0.06 eV per atom and volumes by 1.6% on average. Its competing phases and elements may have used any of our builds. Put on one zero, their energies agreed within 0.13 meV per atom in nine of ten, but about one magnetic run in fifty ended in another state."}, "notes": ["A learned potential took the relaxation's first steps, and DFT finished it. No distortion of lower symmetry was looked for, except any that an order of spins or orbitals brings, so the crystal may be unstable against one.", "The values with spin–orbit coupling rest on a further run, with no atom moved. All the others leave it out.", "The hull is built from a list of measured and predicted phases of these elements, in the same method. Most of those were relaxed by a learned potential and then loosely by DFT, which in a few left the potential's cell as it was.", "In our tests the cohesive energies of 22 transition metals missed by 0.4 eV per atom on average, and a compound carries its elements' errors in proportion.", "Without spin–orbit coupling, which lowers free atoms of Tl, Pb, Bi and Po, the cohesive energy is too high.", "The states at the Fermi level are averaged over about 0.1 eV.", "A label such as Y1 counts that element's sites, in the structure's order.", "Our list of phases has no other structure of this formula, so none was compared."], "structure": {"cell": {"a": 18.001, "b": 4.088, "c": 8.286, "beta": 104.27}, "sites": [["Y", "4i", 0.1627, 0, 0.5944], ["Y", "4i", 0.1742, 0, 0.0737], ["Y", "4i", 0.4961, 0, 0.2692], ["Bi", "2a", 0, 0, 0], ["P", "2c", 0, 0, 0.5], ["P", "4i", 0.3332, 0, 0.1689], ["Se", "4i", 0.3312, 0, 0.6634]], "relaxed_in": "r²SCAN", "before_relaxation": {"source": "a calculated one from the Alexandria database", "space_group": "C2/m", "cell": {"a": 18.046, "b": 4.089, "c": 8.314, "beta": 104.44}, "sites": [["Y", "4i", 0.1626, 0, 0.5952], ["Y", "4i", 0.1749, 0, 0.0733], ["Y", "4i", 0.4961, 0, 0.2709], ["Bi", "2a", 0, 0, 0], ["P", "2c", 0, 0, 0.5], ["P", "4i", 0.3336, 0, 0.1689], ["Se", "4i", 0.3314, 0, 0.6636]]}}, "values": {"formation_energy_eV_per_atom": -1.841, "energy_above_hull_meV_per_atom": 35, "cohesive_energy_eV_per_atom": 5.36, "band_gap_eV": 0.0, "states_at_fermi_level_per_eV_per_atom": 0.32, "unenhanced_sommerfeld_coefficient_mJ_per_K2_per_mol_of_atoms": 0.75, "density_g_per_cm3": 5.58, "volume_Å3_per_atom": 24.62, "magnetic_order": "none", "formation_energy_with_spin_orbit_eV_per_atom": -1.838, "band_gap_with_spin_orbit_eV": 0.0, "states_at_fermi_level_with_spin_orbit_per_eV_per_atom": 0.32, "dimensions_of_bonding": 3, "is_polar": false, "nearest_neighbours_Å": {"Y–P": 2.77, "Y–Se": 2.95, "Y–Bi": 3.04}, "neighbours": {"Y1": "3 P (2 at 2.82 and 1 at 2.84 Å) and 3 Se (1 at 2.95 and 2 at 2.98 Å) [YP₃Se₃ octahedron, angles 85 to 93°]", "Y2": "3 P (1 at 2.77 and 2 at 2.85 Å), 2 Se at 3.01 Å and 1 Bi at 3.04 Å", "Y3": "3 P (2 at 2.79 and 1 at 2.84 Å), 1 Se at 3.02 Å and 2 Bi at 3.04 Å [YP₃Se, with angles of 91, 93, 94 and 174°]", "Bi": "6 Y at 3.04 Å [octahedron, angles 85 to 95°]", "P1 and P2": "6 Y at 2.77 to 2.85 Å", "Se": "6 Y at 2.95 to 3.02 Å"}, "shortest_distances_of_other_pairs_Å": {"Y–Y": 3.79}, "lowest_mixture_of_other_formulas": [{"formula": "Y3P2Se", "space_group": "P-3m1", "share_of_atoms": 0.5, "formation_energy_eV_per_atom": -2.01, "structure_is_from": "OQMD"}, {"formula": "Y2PSe", "space_group": "R-3m", "share_of_atoms": 0.333, "formation_energy_eV_per_atom": -2.048, "structure_is_by_analogy": true}, {"formula": "YBi", "space_group": "Fm-3m", "share_of_atoms": 0.167, "formation_energy_eV_per_atom": -1.128, "structure_is_from": "the Materials Project"}], "energy_above_that_mixture_meV_per_atom": 35}, "notes_on_the_results": {"notes": ["Through its 3 P and 3 Se, Y1 shares edges with 12 Y, and corners with 6 Y (Y–P/Se–Y 179 to 180°). Through its 3 P and 2 Se, Y2 shares edges with 8 Y, and corners with 9 Y (Y–P/Se–Y 94 to 180°). Through its 3 P and 1 Se, Y3 shares edges with 5 Y, and corners with 10 Y (Y–P/Se–Y 94 to 180°). That count leaves out Bi.", "The formation energy is relative to hcp Y (ferromagnetic in r²SCAN, unlike the real metal; the moments lower that metal by about 40 meV per Y atom), rhombohedral Bi, black P (measured enthalpies usually start from red P or else from white P, which lies higher) and trigonal Se.", "No lower state came from starting with parallel spins."]}, "run_times": {"relaxation_and_ground_state": ["The learned potential PET-MAD, first guess at the structure, which DFT may not use (12 atoms): 13 s on 4 vCPUs (AMD EPYC).", "r²SCAN single point, 2 runs (12 atoms): 15 s (135 k-points, light settings) and 20 s (36 k-points, spin-polarised) on 4 vCPUs (AMD EPYC).", "r²SCAN single point, 3 runs (12 atoms): from 10 s (135 k-points, spin-polarised, light settings) to 13 s (288 k-points) on 16 vCPUs (AMD EPYC), summing to 35 s.", "r²SCAN relaxation (12 atoms, 135 k-points, 5 steps): 16 s on 16 vCPUs (AMD EPYC).", "r²SCAN single point with band energies (12 atoms, 160 k-points, bands at 225 k-points): 14 s on 16 vCPUs (AMD EPYC).", "r²SCAN single point with density of states (12 atoms, 80 k-points, 640-point k-mesh for the density of states): 13 s on 16 vCPUs (AMD EPYC).", "r²SCAN+SOC single point with density of states (12 atoms, 80 k-points, 640-point k-mesh for the density of states): 52 s on 16 vCPUs (AMD EPYC).", "Together these used 38 vCPU-minutes."]}}